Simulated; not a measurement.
{"formula": "YMg", "space_group": "Cmmm", "property": "relaxed structure and formation energy", "method": {"name": "r²SCAN", "program": "dft", "known_error": "On alloys and other crystals with few anions or none in our tests, it missed measured formation enthalpies by 0.05 eV per atom and volumes by 1.5% on average. Its competing phases and elements may have used any of our builds. Put on one zero, their energies agreed within 0.13 meV per atom in nine of ten, but about one magnetic run in fifty ended in another state."}, "notes": ["A learned potential took the relaxation's first steps, and DFT finished it. No distortion of lower symmetry was looked for, except any that an order of spins or orbitals brings, so the crystal may be unstable against one.", "The hull is built from a list of measured and predicted phases of these elements, in the same method. Most of those were relaxed by a learned potential and then loosely by DFT, which in a few left the potential's cell as it was.", "In our tests the cohesive energies of 22 transition metals missed by 0.4 eV per atom on average, and a compound carries its elements' errors in proportion.", "The states at the Fermi level are averaged over about 0.1 eV.", "A label such as Y1 counts that element's sites, in the structure's order.", "The formation energy is relative to hcp Y (ferromagnetic in r²SCAN, unlike the real metal; the moments lower that metal by about 40 meV per Y atom) and hcp Mg.", "r²SCAN can give a metal moments that are too large, or that the real one lacks, and can choose the wrong order."], "structure": {"cell": {"a": 5.209, "b": 20.677, "c": 5.178}, "sites": [["Y", "2a", 0, 0, 0], ["Y", "4i", 0, 0.1927, 0], ["Y", "4j", 0, 0.3119, 0.5], ["Mg", "2c", 0.5, 0, 0.5], ["Mg", "4i", 0, 0.4103, 0], ["Mg", "4j", 0, 0.0895, 0.5]], "relaxed_in": "r²SCAN", "before_relaxation": {"source": "a calculated one from the Open Quantum Materials Database", "space_group": "Cmmm", "cell": {"a": 5.142, "b": 20.726, "c": 5.142}, "sites": [["Y", "2a", 0, 0, 0], ["Y", "4i", 0, 0.193, 0], ["Y", "4j", 0, 0.3112, 0.5], ["Mg", "2c", 0.5, 0, 0.5], ["Mg", "4i", 0, 0.4095, 0], ["Mg", "4j", 0, 0.0902, 0.5]]}}, "values": {"formation_energy_eV_per_atom": -0.07, "energy_above_hull_meV_per_atom": 42, "cohesive_energy_eV_per_atom": 2.99, "band_gap_eV": 0.0, "states_at_fermi_level_per_eV_per_atom": 0.56, "unenhanced_sommerfeld_coefficient_mJ_per_K2_per_mol_of_atoms": 1.33, "density_g_per_cm3": 3.37, "volume_Å3_per_atom": 27.88, "magnetic_order": "antiferromagnetic", "kind_of_order_is_decided_in_this_method": true, "net_moment_μB_per_formula_unit": 0.0, "dimensions_of_bonding": 3, "is_polar": false, "nearest_neighbours_Å": {"Mg–Mg": 3.18, "Y–Mg": 3.18}, "neighbours": {"Y1": "12 Mg (4 at 3.18, 4 at 3.20 and 4 at 3.67 Å)", "Y2": "4 Mg at 3.36 Å and 8 Y (2 at 3.52, 2 at 3.57 and 4 at 3.67 Å)", "Y3": "4 Mg (2 at 3.29 and 2 at 3.31 Å) and 8 Y (2 at 3.57, 2 at 3.65 and 4 at 3.67 Å)", "Mg1": "8 Mg (4 at 3.18 and 4 at 3.19 Å) and 4 Y at 3.67 Å", "Mg2": "7 Mg (2 at 3.18, 4 at 3.67 and 1 at 3.71 Å) and 6 Y (2 at 3.20, 2 at 3.29 and 2 at 3.36 Å)", "Mg3": "6 Y (2 at 3.18, 2 at 3.31 and 2 at 3.36 Å) and 7 Mg (2 at 3.19, 4 at 3.67 and 1 at 3.70 Å)"}, "lowest_mixture_of_other_formulas": [{"formula": "YMg2", "space_group": "P6_3/mmc", "share_of_atoms": 0.5, "formation_energy_eV_per_atom": -0.108, "structure_is_from": "the Materials Project"}, {"formula": "Y2Mg", "space_group": "Cmcm", "share_of_atoms": 0.5, "formation_energy_eV_per_atom": -0.066, "structure_is_from": "the Materials Project"}], "energy_above_that_mixture_meV_per_atom": 17}, "measured": ["Measured on YMg (Pm-3m): formation enthalpy -25.3 kJ/mol (by calorimetry).", "Measured on YMg (Pm-3m): formation enthalpy -25.2 kJ/mol, or -0.1306 eV/atom (powder).", "Measured on YMg (Pm-3m): formation enthalpy -25.2 kJ/mol (powder).", "Measured on YMg (Pm-3m): volume 27.37 Å³/atom (diffraction).", "Measured on YMg (Pm-3m): volume 27.20 Å³/atom (diffraction)."], "notes_on_the_results": {"notes": ["The crystal lies 42 meV per atom above another structure of this formula, a measured one (COD 1539461) in space group Pm-3m. That structure has a formation energy of −0.112 eV per atom and 27.6 Å³ per atom, and is listed with 2 atoms in its primitive cell. On its own mesh of k-points, that structure's gap is zero in r²SCAN."]}, "run_times": {"relaxation_and_ground_state": ["The learned potential PET-MAD, first guess at the structure, which DFT may not use (10 atoms): 14 s on 4 vCPUs (AMD EPYC).", "r²SCAN single point, 3 runs (10 atoms): from 14 s (189 k-points, light settings) to 47 s (160 k-points, spin-polarised, light settings) on 4 vCPUs (Intel Xeon), summing to 78 s.", "r²SCAN single point, 22 runs (spin-polarised): from 9 s (10 atoms, 189 k-points, light settings) to 2.4 min (20 atoms, 96 k-points, light settings) on 16 vCPUs, summing to 15 min.", "r²SCAN relaxation, 2 runs (spin-polarised): 11 s (10 atoms, 189 k-points, 4 steps) and 45 s (20 atoms, 160 k-points, 5 steps) on 16 vCPUs (AMD EPYC).", "r²SCAN single point, 5 runs (spin-polarised, light settings): from 54 s (20 atoms, 100 k-points) to 2.3 min (20 atoms, 80 k-points) on 16 vCPUs (Intel Xeon), summing to 6.8 min.", "r²SCAN single point with band energies (20 atoms, 160 k-points, bands at 90 k-points, spin-polarised): 3.0 min on 16 vCPUs (Intel Xeon).", "Together these used 6.8 vCPU-hours."]}}